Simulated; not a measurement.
{"formula": "FeTe2", "space_group": "Pnnm", "property": "point defect", "of": {"defect": "As on Te's site"}, "method": {"name": "HSE06 supercell at one k-point, with the atoms held where r²SCAN left them after a search in PBEsol, and corrected for its size", "program": "VASP 6.6.1, with our DFT code for the band gap and the permittivities, and pydefect 0.10.1 for the correction", "known_error": "Only two deep acceptors' levels were checked, which were 0.06 and 0.13 eV deeper than measured."}, "notes": ["Charges from +1 to −1 were calculated, in a supercell of 48 atoms whose images lie 10.5 Å apart. There, at one mean-value k-point, away from Γ, VASP relaxed eight defect structures with PBEsol, and then, with r²SCAN, the best at each charge that the defect held. A relaxation stops, often at its first step in the second functional, once it is predicted to gain under 4 meV more in the first or 8 meV in the second, and that gain is counted. One that runs out of steps may have up to 50 meV left. The size correction (after Kumagai and Oba) uses a static permittivity of 21 to 32 by axis.", "This method can miss carriers that trap themselves on low-spin Co in its oxides, so it may miss one on Fe here, and a shallow level may in truth be deep.", "Only the nearest neighbours are listed, so longer bonds may be left out.", "A shallow level's depth isn't the hybrid's own, since the model takes its mass and permittivity from the study in r²SCAN. HSE06 may make the gap of a non-magnetic compound of Fe far too wide, as it does pyrite's by over 1 eV, so levels may lie nearer one edge or both than is given."], "caution": "Some of these results are doubtful; see the notes after them.", "values": {"host_band_gap_eV": 1.09, "stable_charges": [0, -1], "transition_levels": [{"charges": "0/-1", "above_valence_band_eV": 0.0, "below_conduction_band_eV": 1.09, "kind": "shallow acceptor"}]}, "structure": {"cell": {"a": 5.246, "b": 6.246, "c": 3.88}, "sites": [["Fe", "2a", 0, 0, 0], ["Te", "4g", 0.2241, 0.363, 0]], "relaxed_in": "r²SCAN", "starting_structure": "a calculated one from the Materials Project"}, "ground_state": {"method": "r²SCAN", "program": "our DFT code", "energy_above_hull_meV_per_atom": 25, "magnetic_order": "none"}, "notes_on_the_results": {"notes": ["VASP then ran HSE06 on three of the defect's structures and on the perfect cell, with the atoms held. Those are the states that were stable in r²SCAN or might become so, and the hybrid hasn't tested any other charge. The valence-band top is the perfect cell's highest level, moved by r²SCAN's step from its k-point to the true top, and the gap of 1.1 eV is HSE06's by our DFT code. These values leave out spin–orbit coupling, which narrows the ground state's gap by 0.02 eV.", "As the Fermi level rises through the gap, the defect's charge goes from 0 to −1. (0/−1) is shallow: no deeper state of its hole was found, and a hydrogen-like model with a calculated band mass of 0.43 free-electron masses binds it by under 0.01 eV. No positive state was found to be stable in the gap (though the crossing (+1/−1) lies only 0.06 eV inside the valence band).", "Counting from the valence-band top, the study from r²SCAN's energies, in the same gap, has (0/−1) shallow, under 0.01 eV from the valence-band top by a hydrogen-like model.", "At a charge of −1, it has 3 Fe at 2.50 Å and 1 Te at 2.81 Å, where Te had 3 Fe at 2.56 Å and 1 Te at 2.91 Å.", "At a charge of 0, HSE06 leaves a force of 0.8 eV/Å, net of any in the perfect cell, on an atom of a localised state that misses being stable by 0.03 eV, so that state might gain up to some tenths of an eV by relaxing.", "The remaining notes are on the crystal's structure and ground state.", "In r²SCAN, a gap as narrow as this crystal's is often half the real one, or less."]}, "run_times": {"this_property": ["Our DFT code, r²SCAN single point (6 atoms, 72 k-points): 6 s on 4 vCPUs (AMD EPYC).", "Our DFT code, HSE06 single point with band energies (6 atoms, 175 k-points, bands at 8 k-points): 2.1 min on 16 vCPUs (AMD EPYC).", "Our DFT code, r²SCAN single point with band energies (6 atoms, 180 k-points, bands at 4 k-points): 8 s on 4 vCPUs (AMD EPYC).", "Our DFT code, r²SCAN DFPT Γ-point phonons, permittivity and Born charges with their ground state (6 atoms, 200 k-points, further k-points of its own for the field's response): 41 s on 16 vCPUs (AMD EPYC).", "pydefect, finite-size charge corrections, 10 runs: 2 to 3 s each on 4 vCPUs (AMD EPYC), summing to 21 s.", "Its runs, timed or not, include those on the perfect crystal, and the semilocal search for the defect's structures."]}}